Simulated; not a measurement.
{"formula": "Cu2ZnSiSe4", "space_group": "Pmn2_1", "property": "effective masses", "method": {"name": "r²SCAN without spin–orbit coupling or phonons, as the bare bands' conductivity masses, averaged over each edge's carriers at 300 K", "program": "The DFT code and BoltzTraP2 26.3.1"}, "notes": ["A carrier's mass is the harmonic mean over directions.", "The distance to the next band is the least at one k-point, among the states within 0.1 eV of the edge.", "The remaining notes are on the crystal's structure and ground state.", "r²SCAN puts Cu's and Ag's filled d levels too high, so such a compound's gap is typically 0.6 to 1.1 eV too narrow, and can close."], "caution": "Some of these results are doubtful; see the notes after them.", "values": {"electron_mass_mₑ": 0.15, "electron_masses_by_direction_mₑ": {"along a": 0.14, "along c": 0.15, "along b": 0.17}, "electron_density_of_states_mass_mₑ": 0.15, "effective_density_of_conduction_states_at_300_K_per_cm3": 1.4e+18, "conduction_bottom_at": "Γ", "distance_to_the_next_conduction_band_eV": 0.51, "hole_mass_mₑ": 0.73, "hole_masses_by_direction_mₑ": {"along a": 0.33, "along c": 1.7, "along b": 2.2}, "hole_density_of_states_mass_mₑ": 1.0, "effective_density_of_valence_states_at_300_K_per_cm3": 2.6e+19, "valence_top_at": "Γ", "distance_to_the_next_valence_band_eV": 0.15}, "structure": {"cell": {"a": 7.738, "b": 6.772, "c": 6.452}, "sites": [["Cu", "4b", 0.2478, 0.1732, 0], ["Zn", "2a", 0, 0.3484, 0.4899], ["Si", "2a", 0, 0.6688, 0.99], ["Se", "2a", 0, 0.3494, 0.8726], ["Se", "2a", 0, 0.6813, 0.3472], ["Se", "4b", 0.2399, 0.8369, 0.8704]], "relaxed_in": "r²SCAN", "starting_structure": "a calculated one from the Materials Project"}, "ground_state": {"method": "r²SCAN", "program": "dft", "energy_above_hull_meV_per_atom": 4, "magnetic_order": "none"}, "notes_on_the_results": {"notes": ["The gap of these bands, 0.92 eV, is well under HSE06's with spin–orbit coupling, 1.66, so a light band's mass is probably too light."], "on_the_method": {"known_error": "These bands' gap is far from HSE06's, which our tests don't cover, and a light band's mass can then be off by a factor of two or more."}}, "run_times": {"this_property": ["r²SCAN single point with band energies, 6 runs (16 atoms, 72 k-points): from 16 s (bands at 39 k-points) to 78 s (bands at 320 k-points) on 16 vCPUs, summing to 5.5 min.", "BoltzTraP2, band interpolation and Boltzmann transport (16 atoms, 6 bands, 495 irreducible k-points): 17 s on 4 vCPUs (Intel Xeon).", "Together these used 89 vCPU-minutes."]}}